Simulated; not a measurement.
{"formula": "AgNiF3", "space_group": "Pm-3m", "property": "relaxed structure and formation energy", "method": {"name": "r²SCAN+U (U = 2.4 eV on Ni)", "program": "dft", "known_error": "On oxides and halides with a U in our tests, it missed measured formation enthalpies by 0.03 eV per atom and volumes by 1% on average. Its competing phases and elements may have used any of our builds. Put on one zero, their energies agreed within 0.13 meV per atom in nine of ten, but about one magnetic run in fifty ended in another state."}, "notes": ["A learned potential took the relaxation's first steps, and DFT finished it. No distortion of lower symmetry was looked for, except any that an order of spins or orbitals brings, so the crystal may be unstable against one.", "The hull is built from a list of measured and predicted phases of these elements, in the same method. Most of those were relaxed by a learned potential and then loosely by DFT, which in a few left the potential's cell as it was.", "The energies of the metals with a U, and of O₂, F₂ and Cl₂, each have a shift that is fitted to measured formation enthalpies.", "In our tests on fluorides of Cr and Co, the method favoured the metal's higher valence by about 0.2 eV per metal atom, which bears on the energy above the hull.", "The formation energy is relative to fcc Ag, Ni's fitted energy and F₂'s fitted energy.", "The relaxed crystal is itself among the listed phases, one from the Materials Project.", "Its gap is called direct or indirect in the zone of the magnetic cell, which is twice as large as the crystal's primitive cell and folds its bands.", "In our tests on five chlorides and bromides, the gap in r²SCAN with a U was up to 1.5 eV too narrow. We have tested no fluoride, whose gap may be several eV too narrow.", "r²SCAN+U can choose the wrong magnetic order, or give one to a crystal that really has none."], "values": {"formation_energy_eV_per_atom": -1.84, "energy_above_hull_meV_per_atom": 27, "band_gap_eV": 2.44, "gap_is_direct": false, "least_direct_gap_eV": 2.7, "density_g_per_cm3": 6.03, "volume_Å3_per_atom": 12.31, "magnetic_order": "antiferromagnetic", "kind_of_order_is_decided_in_this_method": true, "net_moment_μB_per_formula_unit": 0.0, "dimensions_of_bonding": 3, "is_polar": false, "nearest_neighbours_Å": {"Ni–F": 1.97, "Ag–F": 2.79}, "neighbours": {"Ag": "12 F at 2.79 Å [AgF₁₂ cuboctahedron]", "Ni": "6 F at 1.97 Å [NiF₆ octahedron]", "F": "2 Ni at 1.97 Å (180° apart) and 4 Ag at 2.79 Å"}, "shortest_distances_of_other_pairs_Å": {"Ag–Ni": 3.42, "Ag–Ag": 3.95, "Ni–Ni": 3.95}, "lowest_mixture_of_other_formulas": [{"formula": "Ag2NiF4", "space_group": "Pbam", "share_of_atoms": 0.7, "formation_energy_eV_per_atom": -1.667, "structure_is_from": "Alexandria"}, {"formula": "NiF2", "space_group": "P4_2/mnm", "share_of_atoms": 0.3, "formation_energy_eV_per_atom": -2.309, "structure_is_from": "the Materials Project"}], "energy_above_that_mixture_meV_per_atom": 20}, "structure": {"cell": {"a": 3.948}, "sites": [["Ag", "1a", 0, 0, 0], ["Ni", "1b", 0.5, 0.5, 0.5], ["F", "3c", 0, 0.5, 0.5]], "relaxed_in": "r²SCAN+U (U = 2.4 eV on Ni)", "before_relaxation": {"source": "a calculated one from the Alexandria database", "space_group": "Pm-3m", "cell": {"a": 4.01}, "sites": [["Ag", "1a", 0, 0, 0], ["Ni", "1b", 0.5, 0.5, 0.5], ["F", "3c", 0, 0.5, 0.5]]}}, "notes_on_the_results": {"notes": ["Through its 12 F, Ag shares faces with 6 Ag and 8 Ni, and corners with 12 Ag. Through its 6 F, Ni shares faces with 8 Ag, and corners with 6 Ni (Ni–F–Ni 180°).", "The crystal lies 27 meV per atom above another structure of this formula, one from our own calculations in space group Pnma. That structure has a formation energy of −1.867 eV per atom and 12.2 Å³ per atom, and is listed with 20 atoms in its primitive cell. On its own mesh of k-points, that structure's gap is 2.4 eV in r²SCAN+U (a full calculation may find another magnetic order, and a gap that differs by about 1 eV).", "Occupations of the d shells' natural orbitals, out of 1 for each spin, with U = 2.4 eV on Ni: Ni, majority 1.00 × 3, 0.99 × 2 and minority 1.00 × 3, 0.11 × 2."]}, "run_times": {"relaxation_and_ground_state": ["The learned potential PET-OMat, first guess at the structure, which DFT may not use (5 atoms): 10 s on 4 vCPUs (AMD EPYC).", "r²SCAN+U single point, 6 runs: from 4 s (5 atoms, 128 k-points, light settings) to 7 s (10 atoms, 64 k-points, spin-polarised, light settings) on 4 vCPUs (AMD EPYC), summing to 36 s.", "r²SCAN+U relaxation, 2 runs (5 atoms, spin-polarised): 9 s (686 k-points, 2 steps) and 10 s (128 k-points, 5 steps) on 4 vCPUs (AMD EPYC).", "r²SCAN+U relaxation (10 atoms, 7×7×7 k-mesh, spin-polarised, 5 steps): 8 s on 16 vCPUs (AMD EPYC).", "r²SCAN+U single point with band energies, 2 runs (10 atoms, 7×7×7 k-mesh, spin-polarised): 10 s (bands at 6 k-points) and 14 s (bands at 33 k-points) on 4 vCPUs (AMD EPYC).", "Together these used 8.1 vCPU-minutes."]}}